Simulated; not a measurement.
{"formula": "TaRuSi", "space_group": "Ima2", "property": "vacancy", "of": {"defect": "Si vacancy", "site": ["Si", "4b", 0.25, 0.0286, 0.5838], "charge": 0}, "method": {"name": "r²SCAN supercell, relaxed in a fixed cell", "program": "dft", "known_error": "In 25 pure metals the vacancy's energy was 0.3 eV from the measured one on average and up to 1.1 eV off; no alloy or metallic compound was checked, and of magnetic compounds only two oxides, whose O vacancies were 0.3 and 0.9 eV too high."}, "notes": ["It is in a supercell of 72 atoms that repeats every 9.7 Å.", "In the compound the chemical potential of Si is at most its element's, and wherever it is lower, the vacancy costs less by as much.", "An element's sites are numbered in the order in which the structure lists them.", "The values leave out spin–orbit coupling.", "The remaining notes are on the crystal's structure and ground state.", "A real form can lie above another if it is made at high pressure or temperature. DFT can also misrank two forms, as r²SCAN puts rutile above anatase, and hcp Co above bcc."], "caution": "The crystal's structure or ground state is in some doubt; see the notes after the results.", "values": {"formation_energy_with_its_atom_put_in_its_element_eV": 2.19, "the_same_with_no_atom_moved_eV": 3.09, "element_as": "Si (space group Fd-3m)", "change_of_net_moment_muB": 0.0}, "structure": {"cell": {"a": 7.257, "b": 11.135, "c": 6.468}, "sites": [["Ta", "4b", 0.25, 0.0009, 0], ["Ta", "4b", 0.25, 0.2192, 0.3613], ["Ta", "4b", 0.25, 0.6963, 0.8755], ["Ru", "4a", 0, 0, 0.3326], ["Ru", "8c", 0.0331, 0.6242, 0.2044], ["Si", "4b", 0.25, 0.0286, 0.5838], ["Si", "8c", 0.0034, 0.6669, 0.5798]], "relaxed_in": "r²SCAN", "starting_structure": "a calculated one from the Materials Project"}, "ground_state": {"method": "r²SCAN", "program": "dft", "energy_above_hull_meV_per_atom": 28, "magnetic_order": "none"}, "notes_on_the_results": {"notes": ["Of the sites that DFT relaxed, the cheapest is Si1.", "Relaxing moves the nearest atoms: 6 Ru by between 0.14 Å inwards and 0.03 Å outwards; 3 Ta by 0.06 to 0.41 Å inwards. The only distance that shortens by 0.4 Å or more, to under 3.6 Å, is Ru–Ru, from 3.63 to 3.15 Å.", "The vacancy is set against the supercell relaxed without it, which lies 0.11 eV under the undistorted crystal. A learned potential (PET-OMat) gave DFT its first guesses. It also pushed the atoms around this vacancy to look for other minima, and the lowest that it reached in that way led DFT to a higher form. From the undistorted crystal, DFT reached the same energy. Also relaxed: Si1 from a pushed guess, 0.01 eV higher (its largest move is Ru's 0.51 Å and its shortest new contact is Ru–Ta at 2.79 Å); Si2 from its first guess, 0.36 eV higher (its largest move is Ru's 0.27 Å and its shortest new contact is Ru–Ru at 3.10 Å); Si2 from a pushed guess, 0.45 eV higher (its largest move is Ru's 0.28 Å and its shortest new contact is Ru–Ru at 3.09 Å). Part of that comparison is only on the relaxation's coarser k-points.", "The remaining notes are on the crystal's structure and ground state.", "The crystal lies 28 meV per atom above another structure of this formula, one built by analogy with a form of TaFeSi, in space group Pnma."]}, "run_times": {"this_property": ["The learned potential PET-OMat, relaxations of a supercell with a vacancy (71 atoms, 2 defect positions): 72 s on 16 vCPUs (AMD EPYC).", "r²SCAN relaxation in a fixed cell, 6 runs (16 k-points): from 86 s (71 atoms, 6 steps) to 2.3 min (71 atoms, 9 steps) on 16 vCPUs (Intel Xeon), summing to 10 min.", "r²SCAN single point, 15 runs: from 40 s (71 atoms, 16 k-points) to 4.7 min (72 atoms, 144 k-points) on 16 vCPUs, summing to 35 min.", "r²SCAN single point, 2 runs (18 atoms): 24 s (64 k-points) and 67 s (576 k-points) on 4 vCPUs (AMD EPYC).", "Together these used 12 vCPU-hours.", "Its runs, timed or not, include those on the perfect crystal, but not any shared ones behind its element's energy."]}}